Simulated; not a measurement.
{"formula": "Ag3PtF8", "space_group": "C222", "property": "electric field gradients and quadrupole couplings", "method": {"name": "r²SCAN", "program": "dft", "known_error": "In our tests on 74 crystals, none a known magnet or with a U, 83 quadrupole couplings lay typically 10% from the measured ones, but small ones can be far off, and in four salts with nearly degenerate d orbitals Fe's Mössbauer splittings were mostly 1.6 to 3 times too large."}, "notes": ["The gradients are for atoms at rest. Vzz is the tensor's principal value of largest size. A site's number counts its element's sites in the structure's order.", "Spin–orbit coupling is left out, which can move the gradients at and beside Pt. In our tests it moved some heavy elements' by next to nothing, and Bi's in Bi₂Se₃ by over half.", "The gradients are those of the magnetic state, whose order, uneven filling of the orbitals or slight distortion can give a site a gradient or an asymmetry that the structure's symmetry forbids. Where it makes a site's atoms differ, the largest is given.", "The remaining notes are on the crystal's structure and ground state.", "Without a U, r²SCAN can turn an insulating oxide or halide with moments into a metal.", "r²SCAN can give a metal moments that are too large, or that the real one lacks, and can choose the wrong order."], "caution": "Some of these results are doubtful; see the notes after them.", "structure": {"cell": {"a": 5.595, "b": 10.814, "c": 6.954}, "sites": [["Ag", "2a", 0, 0, 0], ["Ag", "4k", 0.25, 0.25, 0.7601], ["Pt", "2d", 0, 0, 0.5], ["F", "4g", 0, 0.1947, 0], ["F", "4h", 0, 0.1806, 0.5], ["F", "8l", 0.2348, 0.0045, 0.7053]], "relaxed_in": "r²SCAN", "starting_structure": "a calculated one from the Alexandria database"}, "values": {"sites": {"Ag1": {"Vzz_1e21_V_per_m2": 2.63, "asymmetry": 0.38, "Vzz_axis": "along b (towards a neighbouring F)"}, "Ag2": {"Vzz_1e21_V_per_m2": 4.39, "asymmetry": 0.41, "Vzz_axis": "at 79° to its shortest bond (to F)"}, "Pt": {"Vzz_1e21_V_per_m2": null}, "F1": {"Vzz_1e21_V_per_m2": -10.9, "asymmetry": 0.08}, "F2": {"Vzz_1e21_V_per_m2": 18.9, "asymmetry": 0.54}, "F3": {"Vzz_1e21_V_per_m2": 20.1, "asymmetry": 0.11}}}, "ground_state": {"method": "r²SCAN", "program": "dft", "energy_above_hull_meV_per_atom": 59, "magnetic_order": "ferromagnetic", "kind_of_order_is_decided_in_this_method": false}, "notes_on_the_results": {"notes": ["In 10²¹ V/m², Vzz comes out as −4.49 (asymmetry 0.70) at Pt. That isn't given as a value, since it's what is left of large parts that cancel, on which our codes have disagreed.", "By Löwdin's projections, Ag1's d orbitals hold 9.60 electrons, and dxy + dx²−y² − (dxz + dyz)/2 − dz² is +0.35, with z along the axis of Vzz; Ag2's d orbitals hold 9.83 electrons, and dxy + dx²−y² − (dxz + dyz)/2 − dz² is −0.11, with z along the axis of Vzz. These counts move charge from anions to cations, so they compare only between sites with like neighbours, and to about 0.03 electron. A positive imbalance makes Vzz more positive, but uneven p orbitals, which aren't counted, often outweigh it.", "At F1, F2 and F3, a coarser mesh of k-points may change the gradient by up to a quarter, or by 0.04 × 10²¹ V/m² where it is small.", "The remaining notes are on the crystal's structure and ground state.", "The magnetic order is undecided, since the lowest states are too close to rank with confidence.", "The ground state's Fermi level lies about 0.3 eV below a gap of about 1.5 eV, with 1 hole between them for every 12 atoms."]}, "run_times": {"this_property": ["r²SCAN single point with electric field gradients, 2 runs (12 atoms, spin-polarised): 61 s (480 k-points) and 1.8 min (960 k-points) on 16 vCPUs (AMD EPYC).", "r²SCAN single point (12 atoms, 768 k-points, spin-polarised): 1.8 min on 16 vCPUs (AMD EPYC).", "Together these used 73 vCPU-minutes."]}}